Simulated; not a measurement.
{"property": "adsorption energy", "adsorbate": "Ru(C6H6)(chd)", "adsorbate_name": "(benzene)(1,3-cyclohexadiene)ruthenium", "adsorbate_formula": "C12H14Ru", "surface": "Mo(110), with half a layer of O in threefold hollows (2×1)", "series": ["Adsorption of compounds of Ru on Mo(110), with half a layer of O in threefold hollows (2×1), changing the ligands", "Adsorption of Ru(C6H6)(chd) on metals with adsorbed O, changing the metal, with its usual cover of O", "Adsorption of Ru(C6H6)(chd) on the metals, nitrides and oxides that meet in selective deposition, changing the surface"], "definition": "The energy of the slab with one adsorbate, less those of the relaxed clean slab and the free adsorbate, so that a negative one means binding. It has no zero-point, thermal or spin–orbit term.", "method": "Plane-wave PAW DFT in our DFT code, with a dipole correction and Gaussian smearing of 0.2 eV, extrapolated to none. r²SCAN+rVV10 relaxed the slabs at a cutoff of 570 eV with a Γ-centred 3×3 mesh. rev-vdW-DF2 and vdW-DF2 each relaxed the lowest structure and its references again, with no search of its own (so a looser form may be lower in it) and with the slab scaled to its own lattice, at 510 eV (570 for vdW-DF2). VASP 6.6.1 repeated the main single points at 600 eV, from two starts of the spins and with a free moment. Its slabs had real-space projectors, and each of their starts began with a rough run in RPBE. The free adsorbate is in a box, at Γ with 0.01 eV of smearing, relaxed from a conformer that the learned potential OrbMol chose. Our DFT code's cutoffs are the middle of a smooth edge, and its single points have its search for lower electronic states. The slab's runs have no spin, and that with the adsorbate was tested for a magnetic state.", "slab": "The slab was cut from the bulk crystal, with 4 atomic layers. The lowest 2 are held at the bulk's places. Its cell has 64 Mo and 8 O, and one adsorbate on one side, which is 0.89 per nm².", "search": "The learned potential PET-MAD with D3 and another learned potential proposed poses from 240 starts and 48 further moves. DFT took a few steps in 17 trials, and went on to relax 6. The search was for the whole molecule, and didn't look for its reactions, whose products may lie much lower. A further search with PET-MAD, from 80 more starts, let the molecule's ligands slip on its metal, and DFT's trials include its best whole poses. Starts were put in contact, so a barrier may lie between the gas and a structure here.", "known_errors": "This sort of face wasn't checked against measurements. On others r²SCAN+rVV10 mostly bound small adsorbates too strongly, with mean errors of 23% for atoms, radicals and CO on bare metals, 31% for other molecules there and 41% on bare conducting compounds. Against the RPA on its own structures, on Cu, Ru, Mo and TiN, r²SCAN+rVV10 bound molecules more strongly by 0.42 eV on average (44%, in 38 cases), and atoms and radicals by 0.45 eV (12%, in 17). rev-vdW-DF2 did so by 21% and 13%. In 70 random cases, two searches that were at least as thorough as this one differed by over 0.05 eV in five (by up to 1.2 eV, or about 50%), and in a sixth only one of them found a minimum with the molecule whole. So a lower structure is missed in a few per cent or more. In 25 cases, 1.3 to 2 times the area moved the energy by 0.02 eV on average (1%), and 0.19 at most. On ten metallic faces two more held layers moved CO's and O's energies by 0.06 eV on average (2%), and by 0.13 at most.", "notes": ["A ligand has slipped or loosened, so that 6 of the molecule's 10 Ru–C bonds are still near a normal length.", "The pattern of O is borrowed from W(110)."], "doubts": ["Some of these results are doubtful; see the notes after them."], "adsorption_energy_eV": {"r²SCAN+rVV10": -1.11, "rev-vdW-DF2": -0.78, "vdW-DF2": null, "r²SCAN+rVV10 in VASP": -1.12}, "why_null": {"vdW-DF2": "It didn't keep this form in that functional. It is split into C6H8Ru (bonded to the surface's Mo and O) and C6H6 (with no bond to the surface). Within the adsorbate 6 Ru–C bonds opened."}, "agreement": "The 2 functionals agree on the sign. They span 0.33 eV, or 30% of r²SCAN+rVV10's value.", "lower_product_from_another_start": {"about": "So in r²SCAN+rVV10 the whole adsorbate is at best metastable. The barrier to this wasn't calculated and may be high, and other products may lie lower.", "binding": "It is split into C6H8Ru (bonded to the surface's Mo and O) and C6H6 (with no bond to the surface). Within the adsorbate 6 Ru–C bonds opened.", "energy_from_the_same_zero_eV": {"r²SCAN+rVV10": -2.25, "rev-vdW-DF2": -2.02, "vdW-DF2": -2.29}}, "in_r²SCAN+rVV10": {"geometry": {"about": "A bond here is a distance within 0.4 Å of the sum of two covalent radii, or 0.3 Å with H.", "binding": "Its Ru is bonded to 1 Mo and 2 O of the surface; 1 of its C is bonded to 2 Mo of the surface; 1 of its C is bonded to 1 Mo of the surface. Within the adsorbate 4 Ru–C bonds opened.", "bonds_to_the_surface": {"adsorbate Ru (which had bonds to 10 C) to surface Mo (which had 2 O among its neighbours)": {"ang": [2.72], "bond_index_ICOBI": [0.35]}, "adsorbate C (which had bonds to 2 C, 1 H and 1 Ru) to surface Mo (which had 1 O among its neighbours)": {"ang": [2.31, 2.44], "bond_index_ICOBI": [0.36, 0.3]}, "adsorbate Ru (which had bonds to 10 C) to surface O (which had bonds to 3 Mo)": {"ang": [2.19, 2.22], "bond_index_ICOBI": [0.24, 0.22]}, "adsorbate C (which had bonds to 2 C, 1 H and 1 Ru) to surface Mo (which had 2 O among its neighbours)": {"ang": [2.57], "bond_index_ICOBI": [0.17]}}, "height_of_its_lowest_C_over_the_outermost_O_ang": 1.01, "its_most_changed_bonds_free_and_adsorbed_ang": {"Ru–C": [[2.211, 4.017], [2.24, 3.917], [2.242, 3.281], [2.213, 3.181]], "C–C": [[1.413, 1.352], [1.418, 1.462], [1.412, 1.454], [1.419, 1.45]], "C–H": [[1.083, 1.099], [1.082, 1.091], [1.082, 1.088], [1.098, 1.095]]}, "largest_move_in_the_slab_but_for_H_ang": {"Mo": 0.23}, "shortest_distance_to_its_periodic_images_ang": 3.18}, "parts_of_the_energy_eV": {"straining_the_slab": 0.43, "straining_the_adsorbate": 3.53, "between_its_periodic_images_without_the_slab": -0.02, "joining_the_two_in_those_shapes": -5.05}, "rVV10's_term_within_the_whole_eV": -1.1, "bader_charges_e": {"net_on_the_adsorbate's_atoms": 0.1, "at_its_closest_bonds_before_and_after": {"adsorbate Ru (which had bonds to 10 C)": [0.68, 0.76], "surface O (which had bonds to 3 Mo)": [-1.09, -1.13], "surface Mo (which had 1 O among its neighbours)": [0.37, 0.58], "adsorbate C (which had bonds to 2 C, 1 H and 1 Ru)": [-0.07, -0.27]}}, "dipole_of_the_free_adsorbate_debye": 1.5, "work_function_clean_and_covered_eV": [5.17, 3.94], "d_band_centre_of_the_clean_site_from_the_fermi_level_eV": {"Mo": -0.29}, "other_relaxed_structures": [{"binding": "No atom of it is within bonding distance of the surface, and it has no ordinary hydrogen bond.", "energy_from_the_same_zero_eV": -0.94}], "structure": {"about": "In Å, from the slab's nearest atom, with z along the outward normal.", "cell_ang": [[10.891, 0.0, 0.0], [-3.63, 10.268, 0.0], [0.0, 0.0, 29.0]], "adsorbate": ["Ru 6.01 1.64 1.58", "C 2.03 1.78 1.04", "C 2.34 2.99 1.79", "C 3.37 3.05 2.66", "C 4.17 1.88 2.93", "C 3.96 0.70 2.22", "C 2.92 0.62 1.21", "H 0.96 1.54 1.08", "H 1.67 3.84 1.67", "H 3.57 3.96 3.21", "H 4.64 1.82 3.90", "H 4.33 -0.24 2.61", "H 2.43 -0.35 1.18", "C 6.93 0.94 4.36", "C 6.83 2.47 4.44", "C 6.79 3.08 3.04", "C 7.82 2.69 2.15", "C 8.05 1.28 2.11", "C 7.17 0.50 2.93", "H 7.74 0.57 5.00", "H 6.02 0.47 4.74", "H 5.96 2.79 5.02", "H 7.70 2.89 4.97", "H 6.45 4.11 2.98", "H 8.36 3.37 1.51", "H 8.77 0.83 1.43", "H 7.19 -0.57 2.77"], "nearest_atoms_of_the_slab": ["O 0.00 0.00 0.00", "O 5.60 0.09 0.09", "Mo 0.58 1.72 -1.08", "O 4.72 2.67 0.09", "Mo 3.14 1.70 -0.98", "O 10.04 2.67 0.03", "O 9.14 5.21 0.01", "Mo 1.45 -0.88 -1.15", "Mo 6.06 1.74 -1.13", "Mo 8.62 1.81 -1.15", "Mo 4.09 -0.70 -1.12", "O 0.96 -2.51 0.01", "Mo 2.27 4.42 -1.18", "Mo 7.72 4.40 -1.20", "O 3.72 5.23 0.02", "Mo 9.50 -0.77 -1.21", "O 6.40 -2.48 0.03", "Mo -0.33 4.27 -1.12", "Mo 6.94 -0.86 -1.11", "Mo 2.41 -3.42 -1.10", "Mo 5.12 4.28 -1.12"]}}, "as_the_other_functionals_relaxed_it": {"rev-vdW-DF2": {"lattice_longer_by_percent": 0.1, "bond_from_its_Ru_to_Mo_ang": 2.75}}, "orbital_levels_from_the_vacuum_eV": {"about": "An empty level within 1.2 eV of the vacuum is left out.", "r²SCAN+rVV10": {"free_adsorbate": {"highest_filled": -4.54}}}, "notes_on_the_results": {"doubts": ["It counts as whole, but has 4 Ru–C bonds stretched by over 18%, and so has gone part of the way to a reaction."]}, "runs_below": "They are those on the slab with its adsorbate, and any that ran out of memory. The references' had like inputs, and are left out with their warnings. The first steps were stopped after six on purpose, which our DFT code can call a failure.", "run_times": ["relaxations with a learned potential, and not DFT (99 atoms): 42 s on one shared H100.", "search for poses with the learned potential PET-MAD-S 1.6.0 and D3, 2 runs (99 atoms): 1,175 to 1,321 s each on 16 vCPUs (AMD EPYC).", "r²SCAN+rVV10 first steps from several poses in our DFT code, 5 runs (99 atoms): 1,327 to 5,494 s each on 8 vCPUs (AMD EPYC, Intel Xeon).", "r²SCAN+rVV10 relaxation in our DFT code, 6 runs (99 atoms): 1,550 to 4,969 s each on 8 vCPUs (AMD EPYC).", "r²SCAN+rVV10 single point in our DFT code, 3 runs (99 atoms): 253 to 1,451 s each on 16 vCPUs (AMD EPYC).", "run in our DFT code that needed more memory, 3 runs: 141 to 353 s each on 8 vCPUs (AMD EPYC).", "rev-vdW-DF2 relaxation in our DFT code, 2 runs (99 atoms): 1,461 to 4,199 s each on 8 vCPUs (AMD EPYC).", "rev-vdW-DF2 single point in our DFT code, 2 runs (99 atoms): 100 to 114 s each on 16 vCPUs (AMD EPYC, Intel Xeon).", "vdW-DF2 relaxation in our DFT code, 2 runs (99 atoms): 1,273 to 2,355 s each on 16 vCPUs (AMD EPYC).", "vdW-DF2 single point in our DFT code, 2 runs (99 atoms): 112 to 151 s each on 16 vCPUs (AMD EPYC)."]}